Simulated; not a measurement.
{"formula": "Bi2TeS2", "space_group": "R3m", "property": "point defect", "of": {"defect": "Eu on Bi's site", "site": ["Bi", "3a", 0, 0, 0.2097]}, "method": {"name": "HSE06 supercell at one k-point, with the atoms held where r²SCAN+rVV10 left them after a search in PBEsol, and corrected for its size", "program": "VASP 6.6.1, with our DFT code for the band gap and the permittivities, and pydefect 0.10.1 for the correction", "known_error": "Levels of a 4f shell weren't checked against measurement, but in r²SCAN Eu's lay 1.1 and 2.9 eV nearer the valence band, in two crystals, than an empirical model of spectra puts them."}, "notes": ["Charges from +2 to −2 were calculated, in a supercell of 50 atoms whose images lie 10.9 Å apart. There, at one mean-value k-point, away from Γ, VASP relaxed 20 defect structures with PBEsol, and then, with r²SCAN+rVV10, the best at each charge that the defect held. A relaxation stops, often at its first step in the second functional, once it is predicted to gain under 4 meV more in the first or 8 meV in the second, and that gain is counted. One that runs out of steps may have up to 50 meV left. The size correction (after Kumagai and Oba) uses a static permittivity of 14 to 89 by axis. Of two sites it is on the one that is lowest at a charge of 0, by 0.78 eV in PBEsol. Its other charges were started only there, and on another site its levels may differ.", "Each charge's spin was set by Hund's rule. An electron that might trap itself beside it wasn't sought.", "The remaining notes are on the crystal's structure and ground state.", "The ground state's two gaps alone don't show whether spin–orbit coupling has inverted the bands.", "Without spin–orbit coupling, the gap in r²SCAN+rVV10 of a compound of Pb, Bi or Po can be far wider than the real one, as it is in PbTe and Bi₂Te₃.", "With spin–orbit coupling a gap in r²SCAN+rVV10 is usually too narrow, unless the bands are inverted, so it needn't be nearer the real one than the gap without."], "caution": "Some of these results are doubtful; see the notes after them.", "values": {"stable_charges": null, "transition_levels": null}, "structure": {"cell": {"a": 4.135, "c": 29.173}, "sites": [["Bi", "3a", 0, 0, 0], ["Bi", "3a", 0, 0, 0.2097], ["Te", "3a", 0, 0, 0.3957], ["S", "3a", 0, 0, 0.6035], ["S", "3a", 0, 0, 0.829]], "relaxed_in": "r²SCAN+rVV10", "starting_structure": "a calculated one, made by putting other elements into a structure from the Materials Project or the Crystallography Open Database and relaxing it with the learned potential PET-OMat"}, "ground_state": {"method": "r²SCAN+rVV10", "program": "our DFT code", "energy_above_hull_meV_per_atom": 21, "magnetic_order": "none"}, "notes_on_the_results": {"notes": ["VASP then ran HSE06 on four of the defect's structures and on the perfect cell, with the atoms held. Those are the states that were stable in r²SCAN or might become so, with any other spin that lay lowest in PBEsol but that neither of the two could hold, and the hybrid hasn't tested any other charge. The valence-band top is the perfect cell's highest level, moved by r²SCAN's step from its k-point to the true top, and the gap of 1.2 eV is HSE06's by our DFT code. These values leave out spin–orbit coupling, which narrows the ground state's gap by 0.73 eV.", "Its levels in HSE06 aren't settled, since not every run finished soundly.", "Counting from the valence-band top, the study from r²SCAN+rVV10's energies, in the same gap, has (0/−1) at 0.65 eV.", "These further numbers aren't settled. By HSE06's own states, at −1 and −2, the charge is −1 throughout the gap."]}, "run_times": {"this_property": ["Our DFT code, r²SCAN single point, 2 runs (5 atoms): 4 s (100 k-points) and 9 s (338 k-points) on 4 vCPUs.", "Our DFT code, r²SCAN single point with band energies, 3 runs (5 atoms): from 5 s (200 k-points, bands at 7 k-points) to 20 s (200 k-points, bands at 104 k-points) on 4 vCPUs (Intel Xeon), summing to 31 s.", "Our DFT code, HSE06 single point with band energies (5 atoms, 121 k-points, bands at 4 k-points): 70 s on 16 vCPUs (Intel Xeon).", "Our DFT code, r²SCAN DFPT Γ-point phonons, permittivity and Born charges with their ground state (5 atoms, 200 k-points, 675-point k-mesh for the density and further k-points of its own for the field's response): 1.7 min on 4 vCPUs (AMD EPYC).", "pydefect, finite-size charge corrections, 22 runs: 2 to 3 s each on 4 vCPUs (AMD EPYC), summing to 58 s.", "Its runs, timed or not, include those on the perfect crystal, and the semilocal search for the defect's structures."]}}